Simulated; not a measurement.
{"formula": "TiFe6Ga", "space_group": "P4/mmm", "property": "magnetic ground state among collinear orders", "method": {"name": "r²SCAN", "program": "dft", "known_error": "On metals of V to Ni other than oxides and halides in our tests, it told rightly whether a magnet has a net moment or is an antiferromagnet in 82 of 96, made strong magnets' net moments 14% too large on average, and gave moments to 13 of 22 that have no magnetic order. Its competing phases and elements may have used any of our builds. Put on one zero, their energies agreed within 0.13 meV per atom in nine of ten, but about one magnetic run in fifty ended in another state."}, "notes": ["The moments are spins alone, and a site's is that within a sphere whose radius is about 0.4 of its atom's shortest bond.", "A label such as Fe1 counts that element's sites, in the structure's order.", "Moments that are too large can reverse the polarisation's sign, as they do in iron.", "r²SCAN puts the magnetic metals Cr, Fe and Co too low in energy beside many of their compounds, so one that has been made can seem unstable, most of all where that element is among its competing phases.", "In our tests r²SCAN made most magnetic metals' net moments too large, a few by over half. A weak moment can be several times too large, and even a large one may not be real."], "caution": "Some of these results are doubtful; see the notes after them.", "structure": {"cell": {"a": 3.546, "c": 7.868}, "sites": [["Ti", "1a", 0, 0, 0], ["Fe", "1c", 0.5, 0.5, 0], ["Fe", "1d", 0.5, 0.5, 0.5], ["Fe", "4i", 0, 0.5, 0.2586], ["Ga", "1b", 0, 0, 0.5]], "relaxed_in": "r²SCAN", "starting_structure": "a guess, made by putting other elements into another crystal's structure, and relaxing or resizing it with learned potentials"}, "values": {"magnetic_order": "ferrimagnetic", "kind_of_order_is_decided_in_this_method": true, "net_moment_μB_per_formula_unit": 13.22, "magnetisation_T": 1.56, "site_moments_μB": {"Ti": -0.94, "Fe1": 2.37, "Fe2": 2.49, "Fe3": 2.62, "Ga": -0.14}, "spin_polarisation_at_fermi_level_percent": -43, "list_of_orders": [{"order": "the ground state's order (spins opposed in all of the Fe1–Ti pairs at 2.51 Å, none of the Fe3–Fe3 pairs at 2.51 Å, none of the Fe2–Fe3 pairs at 2.60 Å and all of the Fe3–Ti pairs at 2.70 Å)", "energy_meV_per_magnetic_atom": 0}, {"order": "spins opposed in all of the Fe1–Ti pairs at 2.51 Å, none of the Fe3–Fe3 pairs at 2.51 Å, half of the Fe2–Fe3 pairs at 2.60 Å and all of the Fe3–Ti pairs at 2.70 Å", "energy_meV_per_magnetic_atom": 51}, {"order": "spins opposed in all of the Fe1–Ti pairs at 2.51 Å, none of the Fe3–Fe3 pairs at 2.51 Å, all of the Fe2–Fe3 pairs at 2.60 Å and all of the Fe3–Ti pairs at 2.70 Å", "energy_meV_per_magnetic_atom": 105}]}, "ground_state": {"method": "r²SCAN", "program": "dft", "energy_above_hull_meV_per_atom": 67}, "notes_on_the_results": {"notes": ["By their coarse meshes of k-points, the list's energies can be several meV off.", "The polarisation is averaged over about 0.1 eV, and is negative since it favours the minority spin.", "This is the lowest state found from 41 collinear starts. The list's distances and energies, per Fe, are from rougher runs with fewer k-points, on the structure relaxed from parallel spins. Some spins of a parallel start turned over by themselves, so there is no relaxed parallel state to compare with. The list leaves out further states, from +132 up."]}}